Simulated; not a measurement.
{"formula": "LaIrPdP2", "space_group": "P4/nmm", "property": "Mössbauer parameters", "of": {"nucleus": "193Ir"}, "method": {"name": "r²SCAN", "program": "dft", "known_error": "These runs use's own PAW data, which differ from the ground state's."}, "notes": ["Spin–orbit coupling is left out, which can move the gradients at and beside Ir. In our tests it moved some heavy elements' by next to nothing, and Bi's in Bi₂Se₃ by over half."], "values": {"sites": {"Ir": {"isomer_shift_mm_per_s": 0.54, "quadrupole_splitting_mm_per_s": -1.13, "Vzz_1e21_V_per_m2": -7.35, "asymmetry": 0, "Vzz_axis": "along c (towards a neighbouring P)"}}}, "structure": {"origin_choice": 2, "cell": {"a": 4.286, "c": 9.563}, "sites": [["La", "2c", 0.25, 0.25, 0.2544], ["Ir", "2c", 0.25, 0.25, 0.606], ["Pd", "2a", 0.75, 0.25, 0], ["P", "2b", 0.75, 0.25, 0.5], ["P", "2c", 0.25, 0.25, 0.8562]], "relaxed_in": "r²SCAN", "starting_structure": "a calculated one from the Open Quantum Materials Database"}, "ground_state": {"method": "r²SCAN", "program": "dft", "energy_above_hull_meV_per_atom": 0, "magnetic_order": "none"}, "notes_on_the_results": {"notes": ["The parameters are for atoms at rest. Velocities are for the γ ray of 73 keV. The splitting has the sign of eQVzz, for the ground level's tabulated quadrupole moment Q of +751 mb (Stone, IAEA, INDC(NDS)-0833, 2021).", "By Löwdin's projections in the DFT code, Ir's d orbitals hold 8.00 electrons, and dxy + dx²−y² − (dxz + dyz)/2 − dz² is −0.12, with z along the axis of Vzz. These counts move charge from anions to cations, so they compare only between sites with like neighbours, and to about 0.03 electron. A positive imbalance makes Vzz more positive, but uneven p orbitals, which aren't counted, often outweigh it.", "The isomer shift is against Ir metal, from the density at the nucleus by a straight line that is fitted to the measured shifts of 7 sites. So few sites make the known error itself unsure, and five of them are complex ions, which we calculated in salts of our own choice."]}, "run_times": {"this_property": ["r²SCAN single point with electric field gradients (10 atoms, 2,250 k-points): 52 s on 4 vCPUs (Intel Xeon).", "r²SCAN single point with electric field gradients on a coarser k-mesh as a check (10 atoms, 1,152 k-points): 56 s on 4 vCPUs (Intel Xeon).", "r²SCAN single point (10 atoms, 486 k-points): 18 s on 4 vCPUs (AMD EPYC).", "Together these used 8.4 vCPU-minutes."]}}